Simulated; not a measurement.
{"title": "The residual resistivity of NiSi (MnP type) with Nb on sites of Ni, 12.0 for each 100 of all its sites, which is 24% of its Ni sites", "composition, at.%": {"Ni": 38.0, "Si": 50.0, "Nb": 12.0}, "the perfect crystal": "NiSi (MnP type), Pnma (62)", "series": ["The residual resistivity of NiSi (MnP type) with Nb on sites of Ni", "The residual resistivity of NiSi (MnP type) with defects, about 12 for each 100 of all the crystal's sites", "The residual resistivity of silicides with Nb on sites of the other element, about 12 for each 100 of all the crystal's sites"], "method": "The Kubo–Greenwood formula, summed by our own script on the levels and velocities of plane-wave PAW DFT in VASP 6.6.1, in r²SCAN, PBEsol and LDA, all on structures that PBEsol relaxed at 400 eV on 2×2×2 k-points. Each method has one self-consistent run on each cell, on 8 other inequivalent k-points, at 400 eV, with a Gaussian smearing of 0.1 eV and the PBE PAW datasets Si, Ni and Nb_pv. These cells have no spin, since PBEsol, begun with parallel moments, had kept none over 0.15 μB by the end of its relaxation, though its iterations can lose weak ones. A periodic cell conducts perfectly by itself, so each one's conductivity, as a mean over directions, was summed with an added scattering rate η of 0.1 to 0.5 eV (a Lorentzian's half width), and fitted to 1/(ρ + aη) + cη. The result is the cells' mean ρ, and the extrapolation is our own. The atoms are at rest, so it leaves out phonons, as well as grain boundaries, surfaces, spin–orbit coupling and localisation beyond the cell.", "structures found by": "Three supercells of different shapes each had 96 Ni and 96 Si sites. In each, 23 random Ni atoms were replaced by Nb. Each cell was shaken and relaxed on the learned potential PET-MAD, and PBEsol then relaxed its atoms and its cell. The disorder is frozen in, and wasn't annealed. We didn't calculate whether the crystal would hold so much, or would hold it in this form, so a real film may instead have other defects, clusters or a second phase.", "our tests": "We compared about 680 of our results with about 3 defects for each 100 sites, in PBEsol, with the dilute limit by another method and program, which they needn't match exactly. In hosts with ample carriers, about 530 defects with no spin gave a median of 0.99 times that limit, with four fifths between 0.78 and 1.22 times, and all between 0.3 and 2.5. Another 70 weak scatterers, whose limit is under 5 µΩ·cm, gave 0.8 to 2.3 times, and 34 that were run with spin 0.2 to 1.9. In semimetals and other hosts with few carriers, 46 gave 0.1 to 3.3 times. That leaves out the cases that we call unresolved and ten whose guests lay in another place, and no larger amount was compared. The functionals share these errors, so their spread is no bound on them.", "lab check": "This method narrowly passed its lab check on crystals. r²SCAN (or PBEsol, for three with moments) was off by a factor of 1.32 on average, where our limit for passing is 1.35, against the measured residual resistivities of 21 crystals with 2 to 26% of vacancies or solutes. It gave 0.6 to 1.3 times the measured value, but 3.5 times for one nitride whose perfect crystal is unstable. It put in the right order all ten pairs that differ only in amount, and whose measured values differ by over 20%. None had interstitials or exchanged atoms, and none was of NiAl, TiN, Ru, Mo, Rh or Ir.", "doubts": ["Some of these results are doubtful; see the notes after them."], "results": {"r²SCAN": {"the residual resistivity, in µΩ·cm": 213, "the same from each cell alone, µΩ·cm": [215, 201, 224], "the same from η of 0.2 to 0.6 eV, µΩ·cm": 214, "the same for the perfect crystal, which should give zero, µΩ·cm": 0.9, "states at the Fermi level, per eV and atom": 0.37, "the perfect crystal's states there": 0.26}, "PBEsol": {"the residual resistivity, in µΩ·cm": 206, "the same from each cell alone, µΩ·cm": [208, 195, 215], "the same from η of 0.2 to 0.6 eV, µΩ·cm": 206, "the same for the perfect crystal, which should give zero, µΩ·cm": 1.0, "states at the Fermi level, per eV and atom": 0.4, "the perfect crystal's states there": 0.27}, "LDA": {"the residual resistivity, in µΩ·cm": 204, "the same from each cell alone, µΩ·cm": [206, 192, 213], "the same from η of 0.2 to 0.6 eV, µΩ·cm": 204, "the same for the perfect crystal, which should give zero, µΩ·cm": 0.9, "states at the Fermi level, per eV and atom": 0.4, "the perfect crystal's states there": 0.27}}, "the methods' range, as % of their mean": 4, "the resistivity over the number of defects for each 100 of all the sites, µΩ·cm": {"r²SCAN": 18, "PBEsol": 17, "LDA": 17}, "each element's rough share of the states at the Fermi level within the atoms' spheres, in r²SCAN, %": {"Ni": 56, "Si": 14, "Nb": 30}, "the relaxed cells, in PBEsol": {"density, g/cm³": 6.09, "the perfect crystal's density, g/cm³": 6.09, "swelling over the perfect crystal with as many sites, % by volume (unsure by 0.5 points or more)": 9.5, "the largest principal strain of any cell against the perfect crystal, at equal volumes, % (unsure by up to 2 points)": 8.1, "rms move of the atoms from their sites, Å": 0.43, "shortest and typical distance from an atom of the first element to the nearest of the second, Å": {"Nb–Nb": [2.66, 2.96], "Nb–Ni": [2.48, 2.75], "Nb–Si": [2.44, 2.51], "Ni–Ni": [2.42, 2.61], "Ni–Si": [2.14, 2.27], "Si–Si": [2.35, 2.57]}}, "the first cell": {"vectors, Å": [[0.116, 6.359, -12.035], [-10.83, -6.088, -5.754], [-11.223, 6.375, 6.128]], "atoms, Å": [["Si", -15.49, 1.01, -5.35], ["Si", -15.14, 2.79, -2.37], ["Si", -11.41, 1.97, 0.56], ["Si", -12.65, 0.71, -3.33], ["Si", -15.24, 1.15, 0.57], ["Si", -14.43, 7.92, -9.06], ["Si", -11.93, 8.8, -5.92], ["Si", -12.14, 6.95, -9.11], ["Si", -15.36, 4.32, -11.47], ["Si", -14.43, 5.47, -8.24], ["Si", -11.78, 5.74, -6.19], ["Si", -12.47, 3.96, -8.91], ["Si", -15.64, 4.15, -5.13], ["Si", -14.88, 5.87, -2.38], ["Si", -12.36, 5.85, -0.31], ["Si", -12.94, 4.03, -2.93], ["Si", -15.74, 4.35, 0.63], ["Si", -3.67, -0.9, -2.88], ["Si", -12.09, 11.82, -6.12], ["Si", -12.09, 4.71, 3.25], ["Si", -15.16, 7.01, -5.25], ["Si", -3.6, 2.61, -8.66], ["Si", -12.0, 8.92, -0.55], ["Si", -12.85, 7.26, -3.21], ["Si", -9.82, -2.01, -5.39], ["Si", -9.26, -0.67, -2.8], ["Si", -6.49, 5.72, -12.6], ["Si", -7.11, -2.09, -3.75], ["Si", -9.81, 0.96, -11.64], ["Si", -9.14, 2.46, -8.29], ["Si", -6.44, 2.59, -6.55], ["Si", -7.14, 0.83, -9.22], ["Si", -10.31, 0.78, -4.64], ["Si", -9.23, 2.44, -2.54], ["Si", -6.64, 2.29, -0.55], ["Si", -7.28, 0.95, -3.32], ["Si", -9.98, 0.14, 0.16], ["Si", -9.05, 8.81, -8.21], ["Si", -6.45, 8.75, -6.66], ["Si", -7.38, 7.16, -9.24], ["Si", -9.75, 3.84, -11.54], ["Si", -9.61, 5.62, -8.4], ["Si", -6.55, 5.55, -6.52], ["Si", -7.42, 4.0, -9.2], ["Si", -10.06, 4.3, -5.19], ["Si", -9.31, 5.59, -2.35], ["Si", -6.62, 5.68, -0.5], ["Si", -7.41, 4.17, -3.36], ["Si", -10.69, 4.11, 1.3], ["Si", -9.32, 5.51, 3.44], ["Si", -17.25, 5.89, -12.11], ["Si", -7.3, 3.94, 2.58], ["Si", -10.1, 7.01, -5.03], ["Si", -9.33, 8.91, -2.53], ["Si", -17.57, 2.7, -6.13], ["Si", -7.5, 7.19, -3.29], ["Si", -10.18, 7.45, 0.26], ["Si", -20.09, 2.48, -2.25], ["Si", -17.39, 2.44, -0.13], ["Si", -18.23, 0.93, -3.07], ["Si", -10.11, 10.7, -4.95], ["Si", -20.21, 6.02, -8.29], ["Si", -17.38, 5.91, -6.23], ["Si", -18.19, 4.37, -9.02], ["Si", -4.42, 1.11, -5.75], ["Si", -3.7, 2.42, -2.17], ["Si", -11.62, -4.01, -6.68], ["Si", -1.85, 0.81, -3.25], ["Si", -4.6, 0.63, 0.18], ["Si", -14.79, 2.6, -14.48], ["Si", -11.81, 2.53, -12.35], ["Si", -12.69, 1.09, -15.08], ["Si", -4.33, 3.98, -11.9], ["Si", -3.64, 5.55, -8.62], ["Si", -11.85, -0.32, -12.48], ["Si", -1.57, 4.13, -9.45], ["Si", -4.48, 4.26, -5.81], ["Si", -14.96, -0.34, -8.33], ["Si", -12.19, -1.16, -5.96], ["Si", -12.74, -1.88, -8.58], ["Si", -15.78, -2.1, -5.21], ["Si", -14.71, -0.5, -2.26], ["Si", -12.06, 5.65, -12.41], ["Si", -12.95, -2.25, -2.99], ["Si", -4.64, 7.04, -5.81], ["Si", -14.61, 2.46, -8.14], ["Si", -11.86, 2.19, -5.88], ["Si", -12.64, 1.02, -8.79], ["Si", -20.96, 0.96, 0.62], ["Si", -8.93, 2.7, -14.52], ["Si", -6.8, 3.14, -12.37], ["Si", -18.18, 7.6, -8.97], ["Si", -20.84, 4.23, -5.37], ["Si", -8.94, -0.83, -8.76], ["Si", -6.23, -0.33, -6.35], ["Si", -18.22, 4.15, -3.27], ["Ni", -16.39, 0.98, -1.64], ["Ni", -13.82, 2.4, -4.32], ["Ni", -11.17, 2.73, -3.74], ["Ni", -11.08, 8.91, -9.22], ["Ni", -13.46, 7.11, -6.87], ["Ni", -16.36, 4.12, -7.44], ["Ni", -13.48, 5.49, -10.55], ["Ni", -10.98, 5.21, -10.16], ["Ni", -16.59, 4.33, -1.6], ["Ni", -13.72, 5.56, -4.45], ["Ni", -11.25, 5.5, -3.73], ["Ni", -14.06, 4.31, -0.93], ["Ni", -5.52, -2.05, -2.1], ["Ni", -14.06, 6.02, 1.12], ["Ni", -11.3, 6.21, 1.8], ["Ni", -5.28, 1.09, -7.91], ["Ni", -13.78, 8.88, -4.65], ["Ni", -11.18, 8.78, -3.81], ["Ni", -13.85, 7.52, -1.06], ["Ni", -10.83, 4.02, -13.71], ["Ni", -8.21, -0.36, -4.9], ["Ni", -5.49, -0.35, -4.19], ["Ni", -8.31, 4.48, -13.19], ["Ni", -8.27, 2.31, -10.59], ["Ni", -7.99, 0.77, -7.19], ["Ni", -10.88, 0.85, -1.86], ["Ni", -8.31, 0.74, -1.24], ["Ni", -10.77, 7.44, -7.28], ["Ni", -5.76, 2.13, 1.7], ["Ni", -8.26, 6.98, -7.08], ["Ni", -10.81, 3.73, -7.33], ["Ni", -8.33, 5.62, -10.62], ["Ni", -8.35, 4.27, -7.05], ["Ni", -8.22, 5.68, -4.82], ["Ni", -5.68, 5.64, -4.23], ["Ni", -8.16, 3.95, -1.2], ["Ni", -10.66, 10.23, -7.13], ["Ni", -16.56, -0.43, -3.88], ["Ni", -8.08, 10.59, -7.12], ["Ni", -11.06, 7.1, -1.8], ["Ni", -8.38, 7.33, -1.15], ["Ni", -11.1, 6.63, 4.23], ["Ni", -19.23, 2.49, -4.55], ["Ni", -16.69, 2.44, -3.94], ["Ni", -19.1, 0.98, -0.83], ["Ni", -21.86, 4.46, -7.64], ["Ni", -19.04, 5.98, -10.48], ["Ni", -19.17, 4.4, -6.88], ["Ni", -5.44, 0.79, -1.95], ["Ni", -2.7, 0.44, -1.18], ["Ni", -5.47, 7.06, -7.98], ["Ni", -13.66, 1.11, -12.99], ["Ni", -5.38, 4.02, -7.97], ["Ni", -2.73, 5.6, -10.89], ["Ni", -10.89, -0.2, -15.81], ["Ni", -2.55, 4.05, -7.21], ["Ni", -5.68, 4.04, -1.79], ["Ni", -13.78, -0.42, -10.48], ["Ni", -14.15, -1.75, -6.78], ["Ni", -16.32, 4.38, -13.69], ["Ni", -13.97, -0.73, -4.5], ["Ni", -11.24, -1.02, -3.8], ["Ni", -13.66, 4.04, -12.94], ["Ni", -16.55, 1.23, -7.57], ["Ni", -10.83, 2.4, -9.98], ["Ni", -13.62, 0.87, -6.66], ["Ni", -10.64, 1.22, -13.81], ["Ni", -8.1, -3.91, -4.72], ["Ni", -16.52, 2.64, 2.0], ["Ni", -7.9, 1.12, -12.97], ["Ni", -10.61, -2.14, -7.62], ["Ni", -8.01, -0.5, -10.87], ["Ni", -16.64, 5.82, -3.86], ["Nb", -13.37, 1.61, -1.07], ["Nb", -16.21, 8.02, -7.29], ["Nb", -13.46, 3.31, 1.45], ["Nb", -13.5, 4.0, -6.47], ["Nb", -13.71, 9.9, -7.45], ["Nb", -10.57, 0.48, -7.22], ["Nb", -5.51, 2.37, -10.34], ["Nb", -8.47, 2.44, -5.08], ["Nb", -5.48, 2.65, -4.06], ["Nb", -8.76, 2.36, 1.06], ["Nb", -5.61, 5.45, -10.23], ["Nb", -11.02, 3.88, -1.21], ["Nb", -8.63, 5.5, 0.97], ["Nb", -8.47, 8.86, -5.07], ["Nb", -16.43, 2.63, -9.91], ["Nb", -16.28, 6.06, -9.73], ["Nb", -2.63, 2.74, -4.8], ["Nb", -10.89, -3.58, -9.74], ["Nb", -13.67, -3.71, -4.97], ["Nb", -11.08, -3.72, -4.1], ["Nb", -11.08, -0.58, -10.04], ["Nb", -13.64, 2.48, -10.63], ["Nb", -7.87, -2.13, -6.88]]}, "notes_on_the_results": {"doubts": ["In the relaxation up to 20% of a cell's atoms on sites moved by over 0.6 Å, so the lattice has partly rebuilt itself, and the name says only how it began.", "A cell changed its shape by 8%, which a film's surroundings might not allow.", "A relaxation stopped early, with forces of up to 0.21 eV/Å and pressures of up to 0.2 GPa."]}, "run_times": ["relaxations with the learned potential PET-MAD, and not DFT, 4 runs (192 atoms): 35 to 207 s each on 4 vCPUs (AMD EPYC, Intel Xeon).", "PBEsol test for moments, in VASP, 4 runs (192 atoms): 892 to 1,797 s each on 32 vCPUs (AMD EPYC, Intel Xeon).", "PBEsol relaxation, in VASP, 9 runs (192 atoms): 1,090 to 5,388 s each on 32 vCPUs (AMD EPYC, Intel Xeon).", "r²SCAN single point with optical matrix elements, in VASP, 6 runs (192 atoms): 1,381 to 3,466 s each on 32 vCPUs (AMD EPYC, Intel Xeon).", "PBEsol single point with optical matrix elements, in VASP, 6 runs (192 atoms): 1,241 to 3,421 s each on 32 vCPUs (AMD EPYC).", "LDA single point with optical matrix elements, in VASP, 6 runs (192 atoms): 884 to 3,159 s each on 32 vCPUs (AMD EPYC, Intel Xeon)."]}